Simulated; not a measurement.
{"property": "hyperfine couplings of a paramagnetic defect, as ESR and ENDOR would see them", "host": "β-Si₃N₄", "formula": "Si3N4", "defect": "B on a site of Si next to P on a site of Si", "symbol": "B_Si–P_Si", "charge": -1, "spin_S": "1/2", "method": "Every coupling is calculated by DFT, and not measured, in the plane-wave PAW program VASP 6.6.1 (a patched build), with the tensors as in Szász, Hornos, Marsman and Gali (Phys. Rev. B 88, 075202). Each is under its method's name: the screened hybrid HSE06; DD-PBE0, an unscreened hybrid with a share of 1/ε∞ = 0.248 of exact exchange (with ε∞ from r²SCAN in our DFT code); the meta-GGA r²SCAN; or the GGA PBEsol. With less exact exchange a trapped carrier tends to spread further. The cell has 168 sites, on r²SCAN's lattice from our DFT code, with the Γ point alone, a cutoff of 400 eV and the PAW files B, N, P_GW and Si_GW. The starting structure and the spin came from an earlier search over sites, shapes and spins, in r²SCAN and HSE06 in our DFT code. HSE06 relaxed it at that spin, aiming at forces under 0.05 eV/Å. Each method was then made self-consistent at that one structure and spin, from HSE06's orbitals. The contact term includes VASP's perturbative term for the core's polarisation at B and N, which VASP finds with a GGA's potential in every method. It leaves out the frozen core's polarisation at P and Si. The calculation is scalar-relativistic, with no spin–orbit coupling, and so has no g shift and no orbital term. It has no vibrations either. Nuclear spins, moments and abundances are from EasySpin's table, after Stone (IAEA INDC(NDS)-0658 and 0650).", "lab_check": "For nuclei other than transition-metal guests' own, the method passed its check against 73 measured couplings of 45 centres: HSE06's median error in a coupling's size was 7%, with 65 within 30%. DD-PBE0's was 7%, r²SCAN's 10% and PBEsol's 19%. HSE06's median error in 16 measured quadrupole couplings' sizes was 8%, and 58 of 71 centres had the point group of their source's model. Signs weren't checked, and many of the measured values were read from abstracts or from others' tables. Another 8 measured centres have no finished calculation.", "known_error": "In tests in HSE06 on a few centres, the largest coupling of the atom with the most spin changed by up to 7% in a cell twice as large (5 centres, in SiC, AlN, Si₃N₄ and HfO₂), by up to 3% with a higher cutoff and finer grids (9 centres), and by under 1% when relaxed further (10). In the first two of those tests, weaker couplings changed by up to 11% and 6%. All of those were at the Γ point. For five more centres in smaller cells of InGaZnO₄, In₂O₃ and ZnO, three of them at a mean-value point, the higher cutoff and finer grids changed none by over 4%. In narrower gaps the spin reaches further, and the errors are larger: for Se⁺ in Si, in PBEsol, 512 sites on a mesh changed the nearest Si's coupling by about 20%, and a weaker one by over a factor of two. Each PAW file was tested on a few small radicals or free ions, against all-electron X2C in PySCF in the same functional, with the coupling's operator by our own code. Each isotope below has VASP's error in a for the worst test with s-like spin, and for the worst with pure p or d spin, whose a comes from polarisation alone, where there was such a test. Those errors are percentages of the all-electron HSE06 value, and a positive one lies on the side away from zero. With p or d spin, much of r²SCAN's and PBEsol's difference from HSE06 in a is this error in the core's treatment, so b and the atoms' spins compare the functionals more fairly. The field gradients weren't tested in that way. Quadrupole couplings of B, Zn, Ga, Ge and In may be somewhat off. Searching 61 defects again, with three times the random moves, found a lower state at 7 of their 183 stable charges (4%).", "definitions": "Couplings are for H = S·A·I, with the state's whole spin S, and include the sign of the isotope's magnetic moment. The isotropic part a is the contact term. The axial part b is half of the dipolar principal value of largest size, so an axial tensor has a + 2b along its axis and a − b across it. At g = 2, 28.0 MHz splits a line by 1 mT. Vzz is the electric field gradient's principal value of largest size, and η is |Vxx − Vyy|/|Vzz|. In the methods other than HSE06, b and Vzz are from the principal values whose axes lie nearest to HSE06's. An atom's spin is the net spin, in electrons, of all the space that is nearer to it than to any other atom, so a vacancy's is shared among its neighbours. The parts by angular momentum are those within its PAW sphere, which misses much of a diffuse orbital and can take in some of a neighbour's. Places are in Å from the defect's middle. They and the axes are in the Cartesian frame of the primitive cell below. A small v is a vacancy.", "notes": ["In the search this charge was never the lowest, at any Fermi level in the gap, so it would be seen only out of equilibrium, as after light or irradiation."], "structure_in_HSE06": {"in_words": "One B lies on a 4-fold site of Si, with 4 N at 1.59 to 1.61 Å. One P lies on a 4-fold site of Si, with 4 N at 1.67 to 1.79 Å. Those two atoms are 3.04 Å apart.", "atoms_as_element_x_y_z_spin": ["B 1.17 0.77 -0.60 0.06", "P -1.17 -0.77 0.60 0.36", "N 2.41 -0.21 -0.61 0.00", "N 1.12 1.65 0.73 0.00", "N -0.14 -0.17 -0.58 0.10", "N 1.10 1.64 -1.95 0.00", "N -2.69 -0.03 0.85 0.07", "N -1.31 -2.46 0.87 0.07", "N -0.38 -0.30 2.13 0.01"]}, "spin_on_all_atoms_by_element": {"HSE06": {"B": 0.06, "N": 0.36, "P": 0.36, "Si": 0.22}, "DD-PBE0": {"B": 0.06, "N": 0.36, "P": 0.36, "Si": 0.22}, "r²SCAN": {"B": 0.06, "N": 0.36, "P": 0.36, "Si": 0.22}, "PBEsol": {"B": 0.05, "N": 0.38, "P": 0.33, "Si": 0.24}}, "isotopes": {"³¹P": {"I": "1/2", "γ/2π_MHz/T": 17.251, "natural_abundance_percent": 100.0, "tests_on_radicals": {"with s-like spin": {"all_electron_a_in_HSE06_MHz": 1159, "VASP's_error_percent": {"HSE06": 2, "r²SCAN": -4, "PBEsol": 3}}, "with pure p spin": {"all_electron_a_in_HSE06_MHz": 131, "VASP's_error_percent": {"HSE06": 14, "r²SCAN": -21, "PBEsol": 31}}, "VASP's_error_in_b_in_HSE06_percent": -1}}, "¹¹B": {"I": "3/2", "γ/2π_MHz/T": 13.663, "Q_barn": 0.04059, "natural_abundance_percent": 80.1, "tests_on_radicals": {"with s-like spin": {"all_electron_a_in_HSE06_MHz": 375, "VASP's_error_percent": {"HSE06": 1, "r²SCAN": 2, "PBEsol": 4}}, "with pure p spin": {"all_electron_a_in_HSE06_MHz": -22.0, "VASP's_error_percent": {"HSE06": 99, "r²SCAN": -81, "PBEsol": 5}}, "VASP's_error_in_b_in_HSE06_percent": 2}}, "²⁹Si": {"I": "1/2", "γ/2π_MHz/T": -8.465, "natural_abundance_percent": 4.6832, "tests_on_radicals": {"with s-like spin": {"all_electron_a_in_HSE06_MHz": -416, "VASP's_error_percent": {"HSE06": 1, "r²SCAN": -5, "PBEsol": 2}}, "with pure p spin": {"all_electron_a_in_HSE06_MHz": -145, "VASP's_error_percent": {"HSE06": 3, "r²SCAN": -15, "PBEsol": 8}}, "VASP's_error_in_b_in_HSE06_percent": -1}}, "¹⁴N": {"I": "1", "γ/2π_MHz/T": 3.078, "Q_barn": 0.02044, "natural_abundance_percent": 99.632, "tests_on_radicals": {"with s-like spin": {"all_electron_a_in_HSE06_MHz": 127, "VASP's_error_percent": {"HSE06": 2, "r²SCAN": 13, "PBEsol": 5}}, "with pure p spin": {"all_electron_a_in_HSE06_MHz": 26.2, "VASP's_error_percent": {"HSE06": 6, "r²SCAN": 67, "PBEsol": 22}}, "VASP's_error_in_b_in_HSE06_percent": 3}}}, "about_the_shells": "No symmetry was imposed on the runs. The approximate point group has those of the crystal's operations that keep the nearby atoms within 0.07 Å (0.2 Å in a flexible network, if its bonds match), and the main spins and their couplings within 15%, in HSE06 or on a mesh if one was run. Spins and tensors are averaged over it, since the supercell and its k-point often have less symmetry than the defect. Where they split like nuclei by more than that, the group found is too low. A shell is the nuclei of one element that lie about as far from the defect's middle and whose principal values match within about 5% of the largest, by symmetry or by chance. Its values are their mean, and its place, neighbours and axis are those of one of them. Only the defect's own atoms, those with the most spin and the most strongly coupled are given, and none that lies nearly as close to the defect's image in the next cell. The values are for one frozen structure, whose spin can be gathered on fewer atoms than ESR finds. A real centre that hops or tunnels between like distortions shows their average, and one on another of the host's sites may differ.", "approximate_point_group": "C1", "shells": [{"nucleus": "³¹P", "count": 1, "role": "the defect's own and the one with the most spin in HSE06", "place_Å": "-1.17 -0.77 0.60", "neighbours": "4 N at 1.67 to 1.79 Å", "spin_on_each_atom": {"HSE06": 0.36, "DD-PBE0": 0.36, "r²SCAN": 0.357, "PBEsol": 0.331}, "spin_in_its_sphere_in_HSE06": {"s": 0.036, "p": 0.135, "d": 0.072}, "isotropic_a_MHz": {"HSE06": 778, "DD-PBE0": 775, "r²SCAN": 812, "PBEsol": 733}, "axial_b_MHz": {"HSE06": 112, "DD-PBE0": 112, "r²SCAN": 113, "PBEsol": 102}, "principal_values_in_HSE06_MHz": [1002, 667, 665], "axis_of_b_in_HSE06": "0.50 0.27 0.82"}, {"nucleus": "¹¹B", "count": 1, "role": "the defect's own", "place_Å": "1.17 0.77 -0.60", "from_the_nearest_atom_with_the_most_spin_Å": 3.04, "neighbours": "4 N at 1.59 to 1.61 Å", "spin_on_each_atom": {"HSE06": 0.056, "DD-PBE0": 0.056, "r²SCAN": 0.06, "PBEsol": 0.054}, "spin_in_its_sphere_in_HSE06": {"s": 0.013, "p": 0.038}, "isotropic_a_MHz": {"HSE06": 64.7, "DD-PBE0": 64.7, "r²SCAN": 74.9, "PBEsol": 63.3}, "core's_part_of_a_in_HSE06_MHz": -5.5, "axial_b_MHz": {"HSE06": 5.86, "DD-PBE0": 5.87, "r²SCAN": 6.25, "PBEsol": 5.61}, "principal_values_in_HSE06_MHz": [76.4, 59.0, 58.7], "axis_of_b_in_HSE06": "0.79 0.61 0.00", "quadrupole_coupling_eQVzz/h_MHz": {"HSE06": -0.24, "DD-PBE0": -0.24, "r²SCAN": -0.24, "PBEsol": -0.24}, "η_in_HSE06": 0.56}, {"nucleus": "²⁹Si", "count": 1, "place_Å": "-3.54 0.41 2.30", "from_the_nearest_atom_with_the_most_spin_Å": 3.15, "neighbours": "4 N at 1.72 to 1.74 Å", "spin_on_each_atom": {"HSE06": 0.027, "DD-PBE0": 0.027, "r²SCAN": 0.028, "PBEsol": 0.029}, "spin_in_its_sphere_in_HSE06": {"s": 0.009, "p": 0.013, "d": 0.002}, "isotropic_a_MHz": {"HSE06": -88.8, "DD-PBE0": -88.4, "r²SCAN": -93.4, "PBEsol": -99.1}, "axial_b_MHz": {"HSE06": -4.88, "DD-PBE0": -4.88, "r²SCAN": -4.94, "PBEsol": -4.84}, "principal_values_in_HSE06_MHz": [-98.5, -84.1, -83.7], "axis_of_b_in_HSE06": "-0.45 0.06 0.89"}, {"nucleus": "¹⁴N", "count": 1, "place_Å": "-0.14 -0.17 -0.58", "from_the_nearest_atom_with_the_most_spin_Å": 1.67, "neighbours": "1 B at 1.60 Å, 1 P at 1.67 Å and 1 Si at 1.76 Å", "spin_on_each_atom": {"HSE06": 0.099, "DD-PBE0": 0.099, "r²SCAN": 0.098, "PBEsol": 0.097}, "spin_in_its_sphere_in_HSE06": {"s": 0.019, "p": 0.048}, "isotropic_a_MHz": {"HSE06": 61.2, "DD-PBE0": 61.3, "r²SCAN": 63.9, "PBEsol": 56.6}, "core's_part_of_a_in_HSE06_MHz": -2.8, "axial_b_MHz": {"HSE06": 4.4, "DD-PBE0": 4.4, "r²SCAN": 4.43, "PBEsol": 4.24}, "principal_values_in_HSE06_MHz": [70.0, 57.1, 56.5], "axis_of_b_in_HSE06": "0.93 0.35 -0.14", "quadrupole_coupling_eQVzz/h_MHz": {"HSE06": -2.53, "DD-PBE0": -2.53, "r²SCAN": -2.47, "PBEsol": -2.37}, "η_in_HSE06": 0.67}, {"nucleus": "¹⁴N", "count": 1, "place_Å": "-2.69 -0.03 0.85", "from_the_nearest_atom_with_the_most_spin_Å": 1.71, "neighbours": "1 P at 1.71 Å and 2 Si at 1.74 to 1.75 Å", "spin_on_each_atom": {"HSE06": 0.071, "DD-PBE0": 0.071, "r²SCAN": 0.07, "PBEsol": 0.068}, "spin_in_its_sphere_in_HSE06": {"s": 0.015, "p": 0.023}, "isotropic_a_MHz": {"HSE06": 49.1, "DD-PBE0": 49.0, "r²SCAN": 50.3, "PBEsol": 47.7}, "core's_part_of_a_in_HSE06_MHz": -0.87, "axial_b_MHz": {"HSE06": 2.09, "DD-PBE0": 2.1, "r²SCAN": 2.1, "PBEsol": 1.92}, "principal_values_in_HSE06_MHz": [53.3, 47.2, 46.9], "axis_of_b_in_HSE06": "-0.57 0.64 0.51", "quadrupole_coupling_eQVzz/h_MHz": {"HSE06": -2.86, "DD-PBE0": -2.87, "r²SCAN": -2.8, "PBEsol": -2.69}, "η_in_HSE06": 0.58}, {"nucleus": "²⁹Si", "count": 1, "place_Å": "-3.53 0.40 -3.51", "from_the_nearest_atom_with_the_most_spin_Å": 4.89, "neighbours": "4 N at 1.73 to 1.74 Å", "spin_on_each_atom": {"HSE06": 0.009, "DD-PBE0": 0.009, "r²SCAN": 0.01, "PBEsol": 0.011}, "spin_in_its_sphere_in_HSE06": {"s": 0.004, "p": 0.005, "d": 0.001}, "isotropic_a_MHz": {"HSE06": -33.3, "DD-PBE0": -33.1, "r²SCAN": -36.0, "PBEsol": -39.6}, "axial_b_MHz": {"HSE06": -1.83, "DD-PBE0": -1.83, "r²SCAN": -1.9, "PBEsol": -1.86}, "principal_values_in_HSE06_MHz": [-36.9, -31.5, -31.4], "axis_of_b_in_HSE06": "0.51 -0.07 0.85"}, {"nucleus": "¹⁴N", "count": 1, "place_Å": "-1.31 -2.46 0.87", "from_the_nearest_atom_with_the_most_spin_Å": 1.72, "neighbours": "1 P at 1.72 Å and 2 Si at 1.74 to 1.75 Å", "spin_on_each_atom": {"HSE06": 0.075, "DD-PBE0": 0.075, "r²SCAN": 0.073, "PBEsol": 0.073}, "spin_in_its_sphere_in_HSE06": {"s": 0.009, "p": 0.033}, "isotropic_a_MHz": {"HSE06": 26.7, "DD-PBE0": 26.6, "r²SCAN": 28.2, "PBEsol": 24.1}, "core's_part_of_a_in_HSE06_MHz": -2.33, "axial_b_MHz": {"HSE06": 3.14, "DD-PBE0": 3.15, "r²SCAN": 3.18, "PBEsol": 2.87}, "principal_values_in_HSE06_MHz": [32.9, 23.5, 23.5], "axis_of_b_in_HSE06": "-0.05 0.73 -0.69", "quadrupole_coupling_eQVzz/h_MHz": {"HSE06": -3.2, "DD-PBE0": -3.21, "r²SCAN": -3.18, "PBEsol": -2.96}, "η_in_HSE06": 0.54}, {"nucleus": "²⁹Si", "count": 1, "place_Å": "-1.12 -0.75 -1.92", "from_the_nearest_atom_with_the_most_spin_Å": 2.52, "neighbours": "4 N at 1.75 to 1.79 Å", "spin_on_each_atom": {"HSE06": 0.13, "DD-PBE0": 0.13, "r²SCAN": 0.128, "PBEsol": 0.126}, "spin_in_its_sphere_in_HSE06": {"s": 0.001, "p": 0.024, "d": 0.026}, "isotropic_a_MHz": {"HSE06": -2.7, "DD-PBE0": -2.63, "r²SCAN": -8.21, "PBEsol": -11.8}, "axial_b_MHz": {"HSE06": -10.6, "DD-PBE0": -10.6, "r²SCAN": -10.9, "PBEsol": -10.9}, "principal_values_in_HSE06_MHz": [-23.8, 8.01, 7.74], "axis_of_b_in_HSE06": "-0.52 -0.29 0.80"}], "agreement_between_methods": {"about": "Each is against HSE06. The overlap is 1 − Σ|s − s′|/Σ(|s| + |s′|) over all atoms, and is 1 where their spins are the same. The counts and the mean are over the shells above that have a principal value of 5 MHz or more in HSE06, and the mean is of the changes' sizes, in the principal value whose axis lies nearest to that of HSE06's largest. DD-PBE0 has nearly HSE06's share of exact exchange in this host, so their agreement is little test.", "DD-PBE0": {"overlap_of_the_atoms'_spins": 1.0, "shells_with_the_same_sign_of_a": "8 of 8", "same_strongest_shell": true, "mean_change_in_the_largest_principal_value_percent": 0}, "r²SCAN": {"overlap_of_the_atoms'_spins": 0.99, "shells_with_the_same_sign_of_a": "8 of 8", "same_strongest_shell": true, "mean_change_in_the_largest_principal_value_percent": 8}, "PBEsol": {"overlap_of_the_atoms'_spins": 0.96, "shells_with_the_same_sign_of_a": "8 of 8", "same_strongest_shell": true, "mean_change_in_the_largest_principal_value_percent": 12}}, "host_crystal": {"space_group": "P6_3/m", "primitive_cell_Å": ["0.0000 0.0000 -2.9061", "3.8027 -6.5865 0.0000", "-7.6055 0.0000 0.0000"], "supercell_matrix": [[0, 2, 1], [0, 1, -1], [-4, -1, 0]], "nearest_image_Å": 13.2}, "run_times": ["a rough start in PBEsol or PBEsol+U, an HSE06 relaxation, and the couplings in HSE06 and then in the three other methods, in VASP (168 atoms): 4,780 s on 16 vCPUs (AMD EPYC)."]}